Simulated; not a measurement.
{"formula": "Ce2VO2Se2", "space_group": "C2/m", "property": "electric field gradients and quadrupole couplings", "method": {"name": "r²SCAN", "program": "dft", "known_error": "In our tests on 74 crystals, none a known magnet or with a U, 83 quadrupole couplings lay typically 10% from the measured ones, but small ones can be far off, and in four salts with nearly degenerate d orbitals Fe's Mössbauer splittings were mostly 1.6 to 3 times too large."}, "notes": ["The gradients are for atoms at rest. Vzz is the tensor's principal value of largest size. A coupling is the size of eQVzz/h, for the isotope's tabulated quadrupole moment Q (Stone, IAEA, INDC(NDS)-0833, 2021).", "Spin–orbit coupling is left out, which can move the gradients at and beside Ce. In our tests it moved some heavy elements' by next to nothing, and Bi's in Bi₂Se₃ by over half.", "The gradients are those of the magnetic state, whose order, uneven filling of the orbitals or slight distortion can give a site a gradient or an asymmetry that the structure's symmetry forbids. Where it makes a site's atoms differ, the largest is given. An NQR line leaves out the hyperfine field of that order, which would split it.", "The remaining notes are on the crystal's structure and ground state.", "r²SCAN leaves the 4f electron of trivalent Ce at the Fermi level, which can make an insulator a metal. A partly filled 4f shell has several states in r²SCAN, and a calculation can end in one that is up to 0.1 eV per atom above the lowest.", "Beside the open 4f shell of trivalent Ce, Eu or Yb, the gap in r²SCAN usually opens at the 4f levels, and was 4 to 8 times too narrow in our tests on five oxides.", "r²SCAN can choose the wrong magnetic order, or give one to a crystal that really has none."], "caution": "Some of these results are doubtful; see the notes after them.", "values": {"sites": {"Ce": {"Vzz_1e21_V_per_m2": null}, "V": {"Vzz_1e21_V_per_m2": -6.84, "asymmetry": 0.08, "Vzz_axis": "towards a neighbouring O", "isotope": "51V", "quadrupole_coupling_size_MHz": 8.6, "highest_NQR_line_MHz": 1.84}, "O": {"Vzz_1e21_V_per_m2": 1.71, "asymmetry": 0.26, "isotope": "17O", "quadrupole_coupling_size_MHz": 1.06, "highest_NQR_line_MHz": 0.314}, "Se": {"Vzz_1e21_V_per_m2": 3.54, "asymmetry": 0.84}}}, "structure": {"cell": {"a": 11.713, "b": 3.92, "c": 7.03, "beta": 122.33}, "sites": [["Ce", "4i", 0.1954, 0, 0.7421], ["V", "2a", 0, 0, 0], ["O", "4i", 0.1988, 0, 0.0822], ["Se", "4i", 0.4438, 0, 0.6942]], "relaxed_in": "r²SCAN", "starting_structure": "a calculated one from the Alexandria database"}, "ground_state": {"method": "r²SCAN", "program": "dft", "energy_above_hull_meV_per_atom": 0, "magnetic_order": "ferromagnetic", "kind_of_order_is_decided_in_this_method": false}, "notes_on_the_results": {"notes": ["In 10²¹ V/m², Vzz comes out as +12.7 (asymmetry 0.72) at Ce. That isn't given as a value, since the f shell may be partly filled, and this calculation can't be relied on for which of its orbitals are filled.", "By Löwdin's projections, V's d orbitals hold 3.68 electrons, and dxy + dx²−y² − (dxz + dyz)/2 − dz² is 0.00, with z along the axis of Vzz. These counts move charge from anions to cations, so they compare only between sites with like neighbours, and to about 0.03 electron. A positive imbalance makes Vzz more positive, but uneven p orbitals, which aren't counted, often outweigh it.", "Where the asymmetry is near 1, Vzz's sign and axis say little.", "The remaining notes are on the crystal's structure and ground state.", "The magnetic order is undecided, since the lowest states are too close to rank with confidence.", "The gap depends on the order: in r²SCAN and on the same k-points, another state, with opposed spins and no net moment, has a gap that is 0.17 eV wider."]}, "run_times": {"this_property": ["r²SCAN single point with electric field gradients (7 atoms, 288 k-points, spin-polarised): 9.6 min on 4 vCPUs (Intel Xeon).", "r²SCAN single point (7 atoms, 288 k-points, spin-polarised): 13 min on 4 vCPUs (Intel Xeon).", "Together these used 91 vCPU-minutes."]}}